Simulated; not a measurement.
{"material": "amorphous Si₃₅Ge₃₁Se₃₄", "nominal_atomic_percent": {"Ge": 31.0, "Se": 34.0, "Si": 35.0}, "how_its_cells_were_made": "A learned potential (a NEP) cooled 6 melts of about 100 atoms (starting temperature 1200 K) at 0.7 K/ps, under 0.3 GPa, and another, PET-MAD, annealed them. VASP, in r²SCAN+rVV10 without spin, then relaxed each glass's atoms and volume at 0 K. The melts were cooled under a load, which was chosen to bring six trial glasses near their measured densities. So fast a quench leaves more disorder than a real glass has, and the composition may really crystallise or unmix.", "cells": 6, "density": {"method": "The volume that VASP's r²SCAN+rVV10 gave after the learned potential's quench.", "known_error": "It was about 4% under the measured density in 32 chalcogenide glasses and films.", "g_per_cm3": 3.99}, "thermal_conductivity": {"method": "Calculated by the harmonic theory of Allen and Feldman, in r²SCAN+rVV10 without spin, by our plane-wave PAW DFT code. That relaxed each cell's atoms again at its volume, to 0.003 eV/Å, and found its force constants by perturbation theory, at 300 eV and Γ. They were interpolated to 4×4×4 wavevectors, with the long-ranged forces of the Born charges. Those forces are left out in cells 4 and 6, where the filled and empty levels at that k-point, which may be a defect's, lie within 0.5 eV, and the levels there are smeared by 0.05 eV. A mode's diffusivity sums its couplings to the others by the heat flux, and we gave that sum's delta function a Gaussian's standard deviation of 0.58 to 0.62 meV, which is four spacings of the lower half of the modes. The modes have Bose–Einstein statistics, and the structure is frozen at every temperature. Anharmonicity, the long free paths of sound waves, any electrons' heat and a film's interfaces are left out.", "known_error": "It usually reads low, and it failed its check on changes. For about 35 chalcogenide glasses and films at room temperature, it gave a median of about 0.75 of the measured value, and 0.6 to 1.15 for eight in ten. Most bulk selenides read about 0.7, as did Ge₂Sb₂Te₅, the best-measured film, while one laboratory's films and two Te-rich glasses mostly read high. It followed the changes among bulk Ge–Ga–Se glasses, but among like tellurides it did worse than assuming none. Other temperatures are unchecked, and many such glasses soften or crystallise below 600 K.", "numerical_tests": "In tests on about ten chalcogenide cells, another k-point moved the value at 300 K by up to 4%, and the recommended 500 eV by about 1% at most. Leaving out the Born charges' forces lowered it by 2 to 6%. VASP's force constants, with our own sum, gave 7% more in one cell. Twice the atoms moved GeSe₂'s by −1 ± 3%.", "at_300_k_w_per_m_k": 0.243, "its_standard_error_over_the_cells": 0.004, "by_cell_at_300_k_w_per_m_k": {"1": 0.231, "2": 0.254, "3": 0.231, "4": 0.249, "5": 0.241, "6": 0.251}, "thermal_diffusivity_at_300_k_mm2_per_s": 0.161, "by_temperature_w_per_m_k": {"100 K": 0.201, "150 K": 0.223, "200 K": 0.234, "250 K": 0.239, "300 K": 0.243, "400 K": 0.246, "500 K": 0.248, "600 K": 0.249}}, "minimum_thermal_conductivity": {"method": "Cahill and Pohl's formula, for comparison, with the speeds of sound from Voigt's averages of VASP's r²SCAN+rVV10 elastic constants. For those a learned potential proposed how the ions follow a strain.", "known_error": "It reads high. For about 35 chalcogenides, the value at 300 K was a median 1.3 times the measured one, and 1.1 to 2.1 for eight in ten. Such cells' Young's moduli average about 14% under the measured ones, so the speeds are probably a little low.", "longitudinal_and_transverse_speeds_km_per_s": [4.04, 2.36], "at_300_k_w_per_m_k": 0.55, "at_high_temperature_w_per_m_k": 0.58}, "thermodynamics": {"method": "Our harmonic sums over the same r²SCAN+rVV10 modes of our DFT code, at constant volume.", "known_error": "They weren't checked against measurements. They leave out anharmonicity, expansion, the glass transition and the configurational entropy.", "heat_capacity_j_per_g_k": {"100 K": 0.228, "150 K": 0.294, "200 K": 0.335, "250 K": 0.36, "300 K": 0.376, "400 K": 0.394, "500 K": 0.404, "600 K": 0.409}, "vibrational_entropy_at_300_k_j_per_k_and_mole_of_atoms": 31.7, "zero_point_energy_mev_per_atom": 39.9}, "vibrations": {"method": "Our sums over the same harmonic r²SCAN+rVV10 modes and Allen–Feldman diffusivities of our DFT code, with the cells pooled. A participation ratio is 1 where all atoms share a mode's energy equally.", "known_error": "They weren't checked against measurements. In four cells of various glasses, VASP's wavenumbers agreed within about 5 cm⁻¹ (root mean square). So small a cell describes the lowest band poorly, and overstates a localised mode's participation ratio.", "columns": ["per cent of the modes", "their mean diffusivity in mm²/s", "per cent of the conductivity at 300 K", "their mean participation ratio at Γ", "per cent of the infrared intensity at Γ, by the Born charges of cells 1, 2, 3 and 5"], "by_wavenumber_per_cm": {"0 to 50": [5.7, 0.544, 21.3, 0.25, 0.7], "50 to 100": [20.7, 0.272, 38.7, 0.38, 5.7], "100 to 150": [17.8, 0.184, 22.1, 0.41, 6.4], "150 to 200": [9.4, 0.126, 7.7, 0.3, 7.2], "200 to 250": [10.4, 0.071, 4.7, 0.23, 10.4], "250 to 300": [8.1, 0.036, 1.8, 0.15, 10.3], "300 to 350": [4.6, 0.021, 0.6, 0.09, 9.4], "350 to 400": [9.2, 0.035, 1.7, 0.11, 24.3], "400 to 450": [8.1, 0.029, 1.2, 0.09, 17.5], "450 to 500": [4.7, 0.017, 0.4, 0.07, 6.5], "500 to 550": [1.5, 0.006, 0.0, 0.04, 1.6]}}, "dielectric_response": {"method": "Perturbation theory in r²SCAN+rVV10 by our DFT code, on one shifted k-point, with the ions' part from the harmonic modes at Γ. One soft mode can dominate that part in a cell, so these are medians over cells 1, 2, 3 and 5.", "known_error": "These weren't checked against measurements, and defect levels in a quenched cell's gap can inflate them. In 99 chalcogenide cells the electronic constant was a median 6% above that of a method in VASP, and the static one 9%. In cells 1, 2, 3 and 5, the program warned that the k-points may be too few for this response.", "electronic_dielectric_constant": 11.3, "static_dielectric_constant": 14.8, "mean_born_charges_e": {"Ge": 0.66, "Se": -1.67, "Si": 1.08}}, "run_times": ["r²SCAN+rVV10 relaxation, perturbation theory with a field and Allen–Feldman sums in our DFT code, 4 runs (100 atoms): 613 to 719 s each on 16 vCPUs (AMD EPYC).", "r²SCAN+rVV10 relaxation, perturbation theory and Allen–Feldman sums in our DFT code, 2 runs (100 atoms): 601 to 621 s each on 16 vCPUs (AMD EPYC)."]}